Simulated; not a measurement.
{"material": "amorphous SiO₂/largely crystalline HfO₂ with an oxide layer of 50% Ac and 50% P", "family": "dipole layers between amorphous silica and largely crystalline hafnia", "design": {"dopant": "P", "codopant": "Ac", "share": 50}, "added_cations_1e14_per_cm2": {"Ac": 3.63, "P": 3.63}, "method": "Learned potentials made this structure. NEP89 quenched the two films, and PET-MAD relaxed them, and then, with every mass set to 25 u, melted the middle of the stack at 5000 K, held it at 3200 K for 4.5 ps, cooled it to 1400 K in 9 ps and then to 100 K, and relaxed it. r²SCAN at 500 eV (PAW, Γ point, dipole correction) then relaxed it for up to 12 steps, towards 0.12 eV/Å. Atoms tagged 0 stayed where the potentials put them, and those tagged 2 moved as one body. The undoped stacks' and crystalline oxides' values were calculated beforehand in the DFT code, with the same PAW files. A threshold shift is the vacuum step of a blank, which is the same stack with a layer of HfO₂, less this stack's. In trials with P alone, no chain of bonds joined the silica to the hafnia in 3 of 16 cells. The shift of such a cell is that of two separate faces with the oxide between them, and not of a bonded gate stack.", "check_against_measurements": "This method missed its check: for six elements, differences between mean shifts were 0.32 V off, where 0.25 was allowed and predicting no change gives 0.44. That supports a large change's direction, and not its size. The other quantities are unchecked. No measured shift was compared for Ac. No measured shift was compared for P.", "limits": "There is no silicon channel, gate metal or fixed charge, and the layer was put at the interface by hand. The potentials have no explicit long-range electrostatics. PET-MAD's energies favour large dipoles more than r²SCAN's do, so it probably exaggerates differences between layers. The slab's free faces can set its gap. The melt's height is fixed by an assumed volume for each oxide, which the added thickness mostly repeats.", "note": "This is one small glass. Its step scatters from glass to glass by 0.6 to 1.2 V, depending on the layer, so only the mean of many is a prediction. A state's shares are as the DFT code divides it among the atoms, and another division would give other shares.", "zero_of_the_shifts": "The blank only adds HfO₂ to HfO₂, which should shift nothing, yet its vacuum step lies 0.26 ± 0.05 V from that of the stack with no layer, for an unknown cause. So the zero of these shifts is unsure by about that much, and those from the blank were mostly more negative than the measured ones.", "threshold_shift_of_all_cells_V": {"mean": -0.328, "standard_error": 0.091, "cells": 127, "mean_from_the_stack_with_no_layer": -0.067}, "r2SCAN": {"vacuum_step_hafnia_less_silica_eV": -2.091, "slab_gap_eV": 3.681, "highest_filled_state_shares": {"O": 0.96, "Si": 0.03, "Hf": 0.0, "Ac": 0.01, "P": 0.0}, "lowest_empty_state_shares": {"O": 0.4, "Si": 0.0, "Hf": 0.6, "Ac": 0.0, "P": 0.0}, "threshold_shift_V": 0.722, "largest_force_left_eV_per_angstrom": 1.608, "dopants": {"Ac": {"effective_coordination_number": 5.07, "oxygen_bond_angstrom": 2.51, "share_of_its_oxygens_on_Si": 0.71, "share_of_its_oxygens_on_Hf": 0.33}, "P": {"effective_coordination_number": 3.95, "oxygen_bond_angstrom": 1.529, "share_of_its_oxygens_on_Si": 0.19, "share_of_its_oxygens_on_Hf": 0.56}}, "Si_O_Si_bridges": 38, "oxygens_on_one_Si": 20, "O_O_bonds": 0}, "structure_from_the_learned_potentials": {"cell_angstrom": [10.5, 10.5, 30.0], "elements": "O O Si O O O O Si Si O O Si O O O Si O O Si Si Si O O Si O O O Si O O Si Si O O O O O Si Si O O O Si Si O O Si O O Si O O O O O O O O O Si O Si Si O O O O Si Si O O Si Hf O O O Hf Hf O O O Hf O Hf O Hf Hf O O Hf Hf O O O O Hf O O O O Hf Hf O Hf Hf O O O O O O O O O Hf Hf Hf Hf O O O O O Hf O O Hf O O O O Hf O O O Hf Hf O O O Hf O O O O O Ac O Ac O O O O O O P O O O P Ac O O P O P O Ac", "tags": "100010111010110001101101111100110011101101010001000101011110010100001000112212121111212222222122211212122112112211121222122111111112122211221221111111111111111111111111", "positions_angstrom": [[7.454, 1.674, 10.399], [0.514, 7.755, 8.034], [7.578, 5.099, 6.072], [5.448, 2.96, 7.426], [0.191, 9.524, 10.411], [6.96, 9.418, 5.855], [10.007, 5.558, 12.575], [8.576, 2.166, 11.435], [2.656, 0.536, 9.471], [1.35, 4.02, 5.488], [4.188, 9.182, 15.285], [0.034, 3.964, 6.472], [1.264, 1.336, 9.494], [5.854, 6.682, 16.006], [3.249, 5.728, 5.718], [6.077, 6.374, 8.326], [7.47, 6.648, 5.498], [10.028, 6.028, 9.977], [10.438, 0.531, 9.969], [3.808, 7.034, 6.482], [4.567, 0.74, 11.615], [8.92, 3.75, 11.147], [5.039, 7.69, 5.653], [10.012, 9.736, 17.807], [4.952, 5.563, 13.411], [5.577, 10.46, 10.611], [4.908, 2.282, 11.816], [2.582, 4.903, 10.309], [6.71, 7.757, 7.759], [0.316, 5.029, 7.664], [6.943, 0.175, 9.778], [4.654, 9.002, 13.683], [4.504, 6.445, 7.856], [2.979, 3.756, 7.559], [7.994, 2.036, 13.024], [7.247, 0.173, 15.131], [9.925, 1.35, 11.285], [4.164, 3.02, 8.383], [10.201, 4.831, 11.165], [0.627, 0.172, 18.958], [4.05, 3.232, 5.235], [2.065, 6.017, 9.258], [5.555, 2.891, 5.82], [7.819, 0.565, 13.735], [9.461, 0.794, 8.666], [3.743, 1.508, 8.792], [9.966, 0.881, 7.136], [7.9, 9.452, 10.081], [0.534, 10.145, 6.824], [2.902, 4.169, 5.968], [2.411, 9.718, 8.563], [6.183, 6.045, 9.895], [6.595, 4.036, 5.308], [3.11, 0.324, 11.001], [0.008, 2.388, 6.86], [8.243, 9.203, 21.075], [6.164, 8.469, 13.818], [3.264, 5.631, 11.576], [2.411, 6.052, 14.179], [0.559, 6.25, 8.674], [9.084, 4.483, 5.906], [6.58, 5.213, 16.087], [1.488, 8.949, 7.478], [3.885, 3.968, 9.78], [8.576, 0.774, 6.326], [6.12, 1.372, 5.645], [6.996, 5.216, 7.607], [7.029, 0.372, 6.581], [3.552, 6.274, 13.081], [2.605, 8.134, 6.592], [6.599, 0.377, 8.205], [6.583, 7.89, 6.134], [1.774, 1.929, 19.378], [3.069, 9.181, 21.067], [6.572, 5.596, 24.757], [1.653, 0.348, 22.951], [3.93, 3.926, 20.585], [2.764, 9.095, 23.233], [8.394, 5.601, 21.121], [9.43, 3.847, 22.752], [1.852, 3.851, 19.935], [1.914, 8.954, 19.313], [3.295, 0.31, 18.926], [9.731, 0.202, 20.655], [4.13, 2.098, 24.721], [3.493, 0.05, 16.593], [0.178, 0.345, 24.338], [4.183, 0.349, 22.757], [9.379, 2.098, 24.712], [2.767, 2.098, 23.242], [8.014, 5.596, 23.229], [9.377, 5.601, 24.708], [6.574, 9.091, 24.757], [3.078, 1.909, 21.043], [1.321, 2.096, 24.765], [5.429, 0.342, 24.342], [4.181, 3.845, 22.758], [6.924, 3.125, 19.14], [8.75, 10.244, 18.756], [6.9, 3.844, 22.95], [4.36, 7.121, 20.599], [5.427, 7.343, 24.335], [3.18, 7.367, 19.033], [5.428, 3.844, 24.343], [8.016, 2.095, 23.235], [9.374, 4.243, 19.152], [3.13, 5.631, 21.212], [1.65, 3.846, 22.951], [5.46, 5.455, 20.069], [3.734, 7.911, 12.933], [9.428, 7.345, 22.746], [6.9, 0.344, 22.947], [0.21, 2.019, 20.673], [0.488, 6.118, 20.653], [10.432, 4.235, 20.75], [0.175, 3.846, 24.34], [7.068, 9.086, 19.171], [2.764, 5.598, 23.235], [1.32, 5.598, 24.759], [9.432, 0.35, 22.75], [0.043, 2.468, 15.249], [4.178, 7.343, 22.751], [6.573, 2.092, 24.761], [4.432, 0.249, 20.669], [8.018, 1.787, 20.979], [0.37, 9.061, 20.913], [9.565, 7.428, 20.616], [3.082, 4.38, 16.661], [10.3, 0.392, 16.619], [7.937, 7.27, 19.222], [5.51, 2.301, 21.019], [0.175, 7.345, 24.332], [5.476, 8.878, 20.386], [1.647, 7.346, 22.94], [4.13, 9.094, 24.707], [8.014, 9.095, 23.227], [6.901, 8.465, 15.645], [6.278, 0.649, 19.532], [6.898, 7.345, 22.94], [1.322, 9.093, 24.757], [7.593, 5.135, 19.232], [9.379, 9.096, 24.703], [4.129, 5.598, 24.713], [4.622, 10.484, 13.067], [0.08, 8.721, 14.362], [7.742, 5.326, 17.229], [5.852, 4.432, 11.638], [8.53, 7.295, 14.859], [2.878, 6.835, 16.319], [4.217, 2.006, 16.557], [9.132, 8.802, 16.56], [1.989, 0.836, 15.551], [4.055, 3.208, 18.657], [8.376, 9.977, 12.805], [7.327, 4.618, 14.793], [6.746, 2.018, 20.135], [5.526, 4.114, 16.782], [1.181, 4.182, 10.841], [0.101, 8.319, 18.501], [0.764, 1.536, 16.188], [9.159, 8.242, 11.527], [2.327, 9.119, 17.255], [1.28, 2.284, 17.434], [4.168, 3.436, 17.118], [6.198, 9.116, 17.405], [9.86, 7.946, 15.401], [0.205, 6.794, 16.003], [9.662, 4.775, 14.877]]}, "structure_after_r2SCAN": {"cell_angstrom": [10.5, 10.5, 30.0], "elements": "O O Si O O O O Si Si O O Si O O O Si O O Si Si Si O O Si O O O Si O O Si Si O O O O O Si Si O O O Si Si O O Si O O Si O O O O O O O O O Si O Si Si O O O O Si Si O O Si Hf O O O Hf Hf O O O Hf O Hf O Hf Hf O O Hf Hf O O O O Hf O O O O Hf Hf O Hf Hf O O O O O O O O O Hf Hf Hf Hf O O O O O Hf O O Hf O O O O Hf O O O Hf Hf O O O Hf O O O O O Ac O Ac O O O O O O P O O O P Ac O O P O P O Ac", "tags": "100010111010110001101101111100110011101101010001000101011110010100001000112212121111212222222122211212122112112211121222122111111112122211221221111111111111111111111111", "positions_angstrom": [[7.428, 1.983, 10.256], [0.514, 7.755, 8.034], [7.578, 5.099, 6.072], [5.448, 2.96, 7.426], [0.24, 9.55, 10.421], [6.96, 9.418, 5.855], [10.26, 5.867, 12.406], [8.601, 2.297, 11.319], [2.634, 0.55, 9.458], [1.35, 4.02, 5.488], [4.922, 9.027, 15.012], [0.034, 3.964, 6.472], [1.244, 1.357, 9.468], [6.497, 6.869, 15.587], [3.249, 5.728, 5.718], [6.077, 6.374, 8.326], [7.47, 6.648, 5.498], [9.988, 6.044, 9.889], [10.432, 0.527, 9.96], [3.808, 7.034, 6.482], [4.503, 0.83, 11.623], [9.022, 3.87, 11.2], [5.039, 7.69, 5.653], [10.977, 10.233, 17.29], [4.932, 5.506, 13.499], [5.562, 10.687, 10.585], [4.859, 2.331, 11.985], [2.644, 4.911, 10.257], [6.71, 7.757, 7.759], [0.316, 5.029, 7.664], [6.945, 0.403, 9.797], [4.911, 8.849, 13.343], [4.504, 6.445, 7.856], [2.979, 3.756, 7.559], [7.88, 2.105, 12.845], [6.54, 0.623, 14.846], [9.87, 1.376, 11.249], [4.164, 3.02, 8.383], [10.292, 4.947, 11.102], [1.615, 0.69, 18.415], [4.05, 3.232, 5.235], [2.08, 6.037, 9.239], [5.555, 2.891, 5.82], [7.622, 0.817, 13.712], [9.461, 0.794, 8.666], [3.743, 1.508, 8.792], [9.966, 0.881, 7.136], [7.961, 9.864, 10.403], [0.534, 10.145, 6.824], [2.902, 4.169, 5.968], [2.411, 9.718, 8.563], [6.193, 6.071, 9.894], [6.595, 4.036, 5.308], [3.069, 0.379, 10.998], [0.008, 2.388, 6.86], [9.276, 9.688, 20.488], [6.431, 8.399, 13.116], [3.343, 5.656, 11.503], [2.349, 5.861, 14.088], [0.559, 6.25, 8.674], [9.084, 4.483, 5.906], [7.326, 5.476, 15.507], [1.488, 8.949, 7.478], [3.932, 3.959, 9.762], [8.576, 0.774, 6.326], [6.12, 1.372, 5.645], [6.996, 5.216, 7.607], [7.029, 0.372, 6.581], [3.54, 6.137, 13.06], [2.605, 8.134, 6.592], [6.599, 0.377, 8.205], [6.583, 7.89, 6.134], [2.805, 2.444, 18.748], [4.131, 9.671, 20.506], [7.633, 6.107, 24.161], [2.714, 0.859, 22.355], [4.939, 4.427, 20.001], [3.825, 9.606, 22.637], [9.442, 6.072, 20.523], [10.49, 4.357, 22.156], [2.873, 4.376, 19.307], [2.925, 9.518, 18.783], [4.271, 0.762, 18.389], [10.758, 0.739, 20.074], [5.19, 2.609, 24.125], [4.419, 0.41, 15.845], [1.238, 0.855, 23.742], [5.244, 0.86, 22.161], [10.439, 2.608, 24.116], [3.828, 2.608, 22.646], [9.075, 6.106, 22.633], [10.438, 6.111, 24.112], [7.634, 9.602, 24.162], [4.084, 2.416, 20.474], [2.382, 2.607, 24.169], [6.489, 0.853, 23.746], [5.241, 4.356, 22.162], [7.959, 3.634, 18.588], [9.738, 10.813, 18.24], [7.96, 4.354, 22.354], [5.369, 7.644, 19.98], [6.488, 7.854, 23.739], [4.121, 7.88, 18.481], [6.488, 4.355, 23.747], [9.076, 2.606, 22.639], [10.403, 4.824, 18.473], [4.167, 6.144, 20.624], [2.711, 4.357, 22.356], [6.447, 5.95, 19.427], [3.718, 7.802, 13.05], [10.488, 7.855, 22.15], [7.961, 0.855, 22.352], [1.225, 2.574, 20.062], [1.528, 6.631, 20.07], [11.426, 4.76, 20.105], [1.236, 4.356, 23.745], [8.085, 9.561, 18.522], [3.825, 6.108, 22.639], [2.38, 6.109, 24.163], [10.492, 0.86, 22.154], [0.912, 2.835, 14.671], [5.239, 7.854, 22.155], [7.633, 2.603, 24.165], [5.46, 0.759, 20.054], [9.04, 2.285, 20.401], [1.411, 9.6, 20.384], [10.611, 7.951, 20.007], [4.03, 4.832, 16.37], [11.248, 0.806, 16.064], [8.955, 7.746, 18.636], [6.544, 2.784, 20.457], [1.236, 7.856, 23.737], [6.521, 9.376, 19.784], [2.707, 7.857, 22.345], [5.191, 9.604, 24.112], [9.075, 9.605, 22.631], [7.194, 8.667, 15.039], [7.303, 1.155, 18.932], [7.959, 7.856, 22.344], [2.382, 9.603, 24.162], [8.586, 5.656, 18.602], [10.44, 9.607, 24.107], [5.189, 6.109, 24.117], [4.588, 10.384, 12.973], [0.58, 8.982, 13.988], [8.537, 5.63, 16.617], [5.979, 4.473, 11.693], [9.047, 7.733, 14.657], [3.414, 7.164, 16.006], [4.886, 2.407, 16.031], [9.93, 9.336, 16.239], [2.872, 1.215, 14.864], [5.023, 3.483, 18.176], [8.521, 10.037, 13.568], [7.954, 5.005, 14.129], [7.766, 2.51, 19.553], [6.457, 4.273, 16.238], [1.232, 4.215, 10.789], [1.063, 8.823, 18.033], [1.7, 1.931, 15.566], [9.235, 8.373, 11.69], [3.167, 9.665, 16.722], [2.231, 2.689, 16.809], [5.06, 3.783, 16.643], [7.062, 9.423, 16.894], [10.407, 8.354, 15.126], [0.753, 7.254, 15.773], [10.497, 5.095, 14.649]]}, "run_times": ["melt and quench of 2 cells with the learned potential PET-MAD, 64 runs (168 atoms): 2,144 to 7,727 s each on 4 vCPUs (AMD EPYC, Intel Xeon).", "r²SCAN relaxation, 127 runs (168 atoms): 392 to 2,006 s each on 16 vCPUs (AMD EPYC, Intel Xeon).", "HSE06 single point, 4 runs (168 atoms): 931 to 1,715 s each on 16 vCPUs (AMD EPYC, Intel Xeon)."]}